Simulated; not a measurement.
{"formula": "Pb3SnTe4", "space_group": "Pm-3m", "property": "shifts of the vibrations at Γ with pressure", "method": {"name": "harmonic modes at Γ, from force constants by displacements in r²SCAN+rVV10, in cells with 1% less and more volume, with the shape and atoms relaxed", "program": "The DFT code, with our own scripts for the modes and their slopes", "known_error": "In our tests on 14 insulators without moments, half of 62 measured slopes, all under 10 cm⁻¹ per GPa, were met within 0.4, and nine in ten within 1.1."}, "notes": ["A Grüneisen parameter is −d ln ν/d ln V, and a slope is that times the frequency over the bulk modulus, both at zero pressure and 0 K.", "A line whose frequency is imaginary or zero is given no shift.", "Under 50 cm⁻¹ neither a Grüneisen parameter nor a slope counts as a value, since a small error in the forces can change them much.", "In our tests, two codes' Grüneisen parameters differed by up to 0.15 for lines above 170 cm⁻¹, and mostly by up to 0.4 for those from 90 to 150, and none under 90 was compared. For a line near 90 cm⁻¹ that pressure softens fast, they were −5.9 and −4.4.", "Polar modes are taken at their transverse frequencies.", "A negative frequency is an imaginary one.", "The vibrations are calculated without spin–orbit coupling, which can shift them with such heavy atoms.", "The remaining notes are on the crystal's structure and ground state.", "Without spin–orbit coupling, the gap in r²SCAN+rVV10 of a compound of Pb, Bi or Po can be far wider than the real one, as it is in PbTe and Bi₂Te₃.", "With spin–orbit coupling a gap in r²SCAN+rVV10 is usually too narrow, so it needn't be nearer the real one than the gap without."], "caution": "Some of these results are doubtful; see the notes after them.", "structure": {"cell": {"a": 6.454}, "sites": [["Pb", "3c", 0, 0.5, 0.5], ["Sn", "1a", 0, 0, 0], ["Te", "1b", 0.5, 0.5, 0.5], ["Te", "3d", 0.5, 0, 0]], "relaxed_in": "r²SCAN+rVV10", "starting_structure": "an ordered model of a disordered alloy, made by putting other elements into a structure from the Materials Project or the Crystallography Open Database and relaxing it with the learned potential PET-OMat"}, "values": {"highest_mode_slope_cm-1_per_GPa": null, "highest_mode_gruneisen_parameter": null, "least_gruneisen_parameter_of_modes_from_50_cm-1": null, "modes": [{"frequency_cm-1": -46, "symmetry": "T1u", "allowed_in": "infrared", "gruneisen_parameter": null, "slope_cm-1_per_GPa": null, "kinetic_energy_and_motion": "Sn 56%, Te 42%"}, {"frequency_cm-1": 26, "symmetry": "T2u", "allowed_in": "neither Raman nor infrared", "gruneisen_parameter": null, "slope_cm-1_per_GPa": null, "kinetic_energy_and_motion": "Pb 85%"}, {"frequency_cm-1": 28, "symmetry": "T1u", "allowed_in": "infrared", "gruneisen_parameter": null, "slope_cm-1_per_GPa": null, "kinetic_energy_and_motion": "Pb 65%, Te 24%"}, {"frequency_cm-1": 37, "symmetry": "T1u", "allowed_in": "infrared", "gruneisen_parameter": null, "slope_cm-1_per_GPa": null, "kinetic_energy_and_motion": "Pb 56%, Sn 23%, Te 20%"}, {"frequency_cm-1": 58, "symmetry": "T1u", "allowed_in": "infrared", "gruneisen_parameter": null, "slope_cm-1_per_GPa": null, "kinetic_energy_and_motion": "Te 85%"}, {"frequency_cm-1": 75, "symmetry": "T2u", "allowed_in": "neither Raman nor infrared", "gruneisen_parameter": null, "slope_cm-1_per_GPa": null, "kinetic_energy_and_motion": "Te 85%"}, {"frequency_cm-1": 79, "symmetry": "T1u", "allowed_in": "infrared", "gruneisen_parameter": null, "slope_cm-1_per_GPa": null, "kinetic_energy_and_motion": "Te 87%"}], "bulk_modulus_GPa": 45}, "ground_state": {"method": "r²SCAN+rVV10", "program": "dft", "energy_above_hull_meV_per_atom": 5, "magnetic_order": "none"}, "notes_on_the_results": {"notes": ["An imaginary frequency means that in r²SCAN+rVV10 the crystal would distort along that vibration. Moving the atoms along the vibration at 46i cm⁻¹ would lower the space group to P4mm, R3m or Amm2, or further, depending on how its components are combined.", "No shift counts as a value, since the structure is unstable as calculated.", "Its harmonic spectrum, by frozen waves, has a mode of 43i cm⁻¹ at Γ, so the crystal may distort at 0 K, and all of this is for the undistorted structure."]}, "run_times": {"this_property": ["r²SCAN+rVV10 relaxation in a fixed cell, 3 runs (8 atoms, 128 k-points, 1 step): 8 s each on 4 vCPUs (Intel Xeon), summing to 24 s.", "r²SCAN+rVV10 finite-difference Γ-point phonons with their ground state, 3 runs (8 atoms, 128 k-points): 21 to 23 s each on 16 vCPUs (AMD EPYC), summing to 66 s.", "Together these used 19 vCPU-minutes."]}}